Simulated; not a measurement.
{"formula": "YNi4As2", "space_group": "P4_2/mnm", "property": "surface energy and work function", "of": {"face": "(1 0 0)", "termination": "half a plane of Y, with Ni at 0.63 Å beneath it as cut"}, "method": {"name": "r²SCAN on a slab", "program": "dft", "known_error": "In our r²SCAN tests, work functions were 0.2 eV too low on average and up to 0.7 (37 faces of 16 crystals), and five elements' mean surface energies within 21% of measurement; compounds' are untested."}, "notes": ["The slab has no spin, so any moment that Ni would take up at the face is left out.", "The surface stress is rough: in our test on one face of a metal, it went from 0.8 to 1.9 N/m with the mesh and the thickness.", "The cut leaves half of one plane on each side, and a face that ends in a whole plane can have very different values.", "The cut breaks 22.3 Ni–Ni (2.55 to 2.59 Å), 22.3 Y–Ni (3.18 Å), 11.1 Y–As (2.87 to 2.91 Å) and 7.4 Ni–As (2.39 Å) bonds per nm², for the two new faces together.", "The slab is bare and stoichiometric. A learned potential (PET-OMat) chose its cut and starting positions, from which r²SCAN relaxed it. A reconstruction may have been missed, and no other thickness was tried."], "values": {"surface_energy_J_per_m2": 1.7, "work_function_eV": 2.96, "tensile_surface_stress_averaged_over_directions_N_per_m": 0.5, "outer_atoms_move_out_from_slab_middle_A": {"Y": -0.27}}, "structure": {"cell": {"a": 7.217, "c": 3.729}, "sites": [["Y", "2a", 0, 0, 0], ["Ni", "8i", 0.1539, 0.5872, 0], ["As", "4f", 0.2812, 0.2812, 0]], "relaxed_in": "r²SCAN", "starting_structure": "a calculated one from the Materials Project", "slab": {"atoms": 56, "thickness_A": 14.4, "surface_cell": {"a": 7.22, "b": 7.46, "gamma": 90.0}}}, "ground_state": {"method": "r²SCAN", "program": "dft", "energy_above_hull_meV_per_atom": 9, "magnetic_order": "none"}, "notes_on_the_results": {"notes": ["Another cut of this face gives 1.78 J/m², as the mean of its two sides."]}, "run_times": {"this_property": ["The learned potential PET-OMat, first guess at the structure, which DFT may not use (14 atoms): 10 s on 4 vCPUs (Intel Xeon).", "The learned potential PET-OMat, screening and relaxations of candidate slabs, 3 runs (at most 112 atoms): from 55 s (1 face) to 6.2 min (11 faces) on 16 vCPUs (AMD EPYC), summing to 9.5 min.", "r²SCAN relaxation in a fixed cell (70 atoms, 20 k-points, cell with vacuum, 4 steps): 7 s on one H100 GPU.", "r²SCAN relaxation in a fixed cell, 3 runs (cell with vacuum, 5 steps): from 51 s (28 atoms, 50 k-points) to 83 s (56 atoms, 25 k-points) on 16 vCPUs (AMD EPYC), summing to 3.4 min.", "r²SCAN single point, 6 runs: from 26 s (14 atoms, 1,080 k-points) to 3.0 min (70 atoms, 42 k-points, cell with vacuum) on 16 vCPUs (AMD EPYC), summing to 9.9 min.", "r²SCAN single point, 2 runs (14 atoms): 78 s (1,170 k-points) and 14 min (1,134 k-points) on 4 vCPUs (AMD EPYC).", "Together these used 7.1 vCPU-hours and 7 s of an H100.", "These runs were for 4 cuts of its faces together."]}}